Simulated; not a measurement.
{"formula": "Cu3Mn(SeO3)4", "space_group": "P-1", "property": "relaxed structure and formation energy", "method": {"name": "r²SCAN+U (U = 1.7 eV on Mn)", "program": "dft", "known_error": "On oxides and halides with a U in our tests, it missed measured formation enthalpies by 0.03 eV per atom and volumes by 1% on average. Its competing phases and elements may have used any of our builds. Put on one zero, their energies agreed within 0.13 meV per atom in nine of ten, but about one magnetic run in fifty ended in another state."}, "notes": ["A learned potential took the relaxation's first steps, and DFT finished it. No distortion of lower symmetry was looked for, except any that an order of spins or orbitals brings, so the crystal may be unstable against one.", "The hull is built from a list of measured and predicted phases of these elements, in the same method. Most of those were relaxed by a learned potential and then loosely by DFT, which in a few left the potential's cell as it was.", "The energies of the metals with a U, and of O₂, F₂ and Cl₂, each have a shift that is fitted to measured formation enthalpies.", "A label such as Cu1 counts that element's sites, in the structure's order.", "The formation energy is relative to fcc Cu, Mn's fitted energy, trigonal Se and O₂'s fitted energy.", "Our list of phases has no other structure of this formula, so none was compared.", "The relaxed crystal is itself among the listed phases, one from the Materials Project.", "r²SCAN binds monovalent Cu in oxides too weakly against divalent Cu and the metal, by about 0.1 eV for each Cu atom in our test against measurement. So it makes Cu₂O unstable against CuO and Cu, though the real one is stable.", "r²SCAN+U can choose the wrong magnetic order, or give one to a crystal that really has none."], "caution": "Some of these results are doubtful; see the notes after them.", "structure": {"cell": {"a": 5.282, "b": 6.053, "c": 7.421, "alpha": 90.17, "beta": 91.37, "gamma": 91.6}, "sites": [["Cu", "1a", 0, 0, 0], ["Cu", "1b", 0, 0, 0.5], ["Cu", "1e", 0.5, 0.5, 0], ["Mn", "1h", 0.5, 0.5, 0.5], ["Se", "2i", 0.0053, 0.4568, 0.2429], ["Se", "2i", 0.4964, 0.0379, 0.7542], ["O", "2i", 0.0975, 0.2945, 0.0686], ["O", "2i", 0.1069, 0.3024, 0.4251], ["O", "2i", 0.1651, 0.0681, 0.7462], ["O", "2i", 0.3217, 0.5715, 0.7586], ["O", "2i", 0.3968, 0.8073, 0.4204], ["O", "2i", 0.4099, 0.7942, 0.0698]], "relaxed_in": "r²SCAN+U (U = 1.7 eV on Mn)", "before_relaxation": {"source": "a calculated one from the Materials Project", "space_group": "P-1", "cell": {"a": 5.348, "b": 6.078, "c": 7.554, "alpha": 90.47, "beta": 91.03, "gamma": 91.27}, "sites": [["Cu", "1a", 0, 0, 0], ["Cu", "1b", 0, 0, 0.5], ["Cu", "1e", 0.5, 0.5, 0], ["Mn", "1h", 0.5, 0.5, 0.5], ["Se", "2i", 0.0022, 0.4592, 0.2454], ["Se", "2i", 0.4985, 0.0357, 0.7531], ["O", "2i", 0.1025, 0.2956, 0.0714], ["O", "2i", 0.1085, 0.303, 0.4266], ["O", "2i", 0.1668, 0.0751, 0.7476], ["O", "2i", 0.3265, 0.5755, 0.7555], ["O", "2i", 0.3913, 0.8097, 0.4216], ["O", "2i", 0.3987, 0.7947, 0.0719]]}}, "values": {"formation_energy_eV_per_atom": -0.995, "energy_above_hull_meV_per_atom": 26, "band_gap_eV": 0.31, "gap_is_direct": false, "least_direct_gap_eV": 0.47, "density_g_per_cm3": 5.28, "volume_Å3_per_atom": 11.86, "magnetic_order": "ferrimagnetic", "kind_of_order_is_decided_in_this_method": true, "net_moment_μB_per_formula_unit": 2.0, "dimensions_of_bonding": 3, "is_polar": false, "nearest_neighbours_Å": {"Se–O": 1.7, "Cu–O": 1.91, "Mn–O": 2.04}, "neighbours": {"Cu1 and Cu2": "6 O (4 at 1.91 to 2.13 and 2 at 2.51 to 2.57 Å) [CuO₆ octahedron, uneven bonds, angles 79 to 101°]", "Cu3": "6 O (2 at 1.93, 2 at 2.06 and 2 at 2.50 Å) [CuO₆ octahedron, uneven bonds, angles 80 to 100°]", "Mn": "6 O (2 at 2.04, 2 at 2.20 and 2 at 2.42 Å) [MnO₆ octahedron, uneven bonds, angles 82 to 98°]", "Se1 and Se2": "3 O at 1.70 to 1.76 Å [SeO₃ trigonal pyramid]", "O1 and O6": "1 Se at 1.71 Å and 2 Cu (1 at 1.91 to 1.93 and 1 at 2.50 to 2.57 Å)", "O2 and O4": "1 Se at 1.73 Å, 1 Cu at 1.99 to 2.06 Å and 1 Mn at 2.20 to 2.42 Å", "O3": "1 Se at 1.76 Å and 2 Cu at 2.04 and 2.13 Å", "O5": "1 Se at 1.70 Å, 1 Mn at 2.04 Å (Se–O–Mn 129°) and 1 Cu at 2.51 Å"}, "shortest_distances_of_other_pairs_Å": {"Cu–Cu": 3.71, "Cu–Mn": 3.71}, "lowest_mixture_of_other_formulas": [{"formula": "CuSeO3", "space_group": "Pbca", "share_of_atoms": 0.722, "formation_energy_eV_per_atom": -0.878, "structure_is_from": "the Materials Project"}, {"formula": "Mn3O(SeO3)3", "space_group": "C2/m", "share_of_atoms": 0.267, "formation_energy_eV_per_atom": -1.445, "structure_is_from": "the Materials Project"}, {"formula": "CuSe", "space_group": "P-3m1", "share_of_atoms": 0.011, "formation_energy_eV_per_atom": -0.203, "structure_is_from": "our own calculations"}], "energy_above_that_mixture_meV_per_atom": 26}, "notes_on_the_results": {"notes": ["Through its 6 O, Cu1 shares corners with 6 Cu (Cu–O–Cu 126 to 129°) and 6 Se. Through its 6 O, Cu2 shares corners with 2 Cu (Cu–O–Cu 126°), 4 Mn and 6 Se. Through its 6 O, Cu3 shares corners with 4 Cu (Cu–O–Cu 128 to 129°), 2 Mn and 6 Se. Through its 6 O, Mn shares corners with 6 Cu and 6 Se. Through its 3 O, Se1 shares corners with 4 Cu and 2 Mn. Through its 3 O, Se2 shares corners with 5 Cu and 1 Mn.", "Occupations of the d shells' natural orbitals, out of 1 for each spin, with U = 1.7 eV on Mn: Mn, majority 1.00, 0.99 × 2, 0.98, 0.97 and minority 0.11, 0.07, 0.03 × 2, 0.02.", "The electrons with a U may settle in several states, and this is the lowest that a search found in this cell.", "The band gap is indirect, from the zone-boundary point k = (0, 0, 0.5) to Γ. Both edges of the gap belong to the majority spin. The least direct gap within one spin lies at a point near k = (−0.18, 0.2, 0.08). Here k is in the reciprocal axes of the conventional cell.", "The crystal has moments on Cu, which has no U, and in our tests on such compounds the gap in r²SCAN+U was typically a third of HSE06's."]}, "run_times": {"relaxation_and_ground_state": ["The learned potential PET-OMat, first guess at the structure, which DFT may not use (20 atoms): 9 s on 4 vCPUs (AMD EPYC).", "r²SCAN+U single point, 24 runs (spin-polarised): from 10 s (20 atoms, 40 k-points) to 43 s (40 atoms, 45 k-points, light settings) on 16 vCPUs, summing to 11 min.", "r²SCAN+U single point, 2 runs (20 atoms, 24 k-points, spin-polarised, light settings): 16 to 18 s each on 4 vCPUs (AMD EPYC).", "r²SCAN+U search for the lowest filling of the orbitals, 2 runs (20 atoms, 12 k-points, spin-polarised, light settings): 25 to 38 s each on 4 vCPUs (AMD EPYC).", "r²SCAN+U relaxation, 2 runs (20 atoms, spin-polarised): 32 s (80 k-points, 6 steps) and 63 s (144 k-points, 7 steps) on 16 vCPUs (AMD EPYC).", "r²SCAN+U single point with band energies, 3 runs (20 atoms, 144 k-points, spin-polarised): from 26 s (bands at 15 k-points) to 62 s (bands at 275 k-points) on 16 vCPUs (AMD EPYC), summing to 2.0 min.", "Together these used 4.0 vCPU-hours."]}}